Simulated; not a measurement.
{"material": "P-42₁c Pd₄S(110) on R32 Ni₃Se₂(10-11)", "family": "joints between two conductors", "design": {"substrate": "Ni3Se2", "film": "Pd4S", "fit": 1}, "method": "One abrupt interface between two stoichiometric slabs in vacuum, at 0 K, with the film strained to the substrate. Indices are on the axes of each space group's standard setting. Each crystal was relaxed beforehand in r²SCAN+rVV10 in VASP. The learned potential PET-MAD ranked its faces and endings, and with D3 chose the arrangement, and but for magnetic metals and some other magnets set the film's thinning and inner displacements and each slab's far face, which DFT holds as they are. r²SCAN+rVV10 in our DFT code (PAW, 480 eV, dipole correction) relaxed up to 6 Å on each side of the interface, and the same atoms of each slab alone, for up to three pairs of endings. The values are those of the pair with the highest work of separation less the cost of its two cuts, which is the potential's less what the bare slabs gain in DFT.", "check_against_measurements": {"summary": "The works were compared with published values for 30 pairs. The 6 pairs of solid elements, whose values rest on estimated surface energies, were 0.27 J/m² off (root mean square), but the 24 of a metal on a carbide, nitride or boride, mostly measured as liquid drops and then raised by 28% (the median by which the solid metals' calculated surface energies exceed their liquids' measured surface tensions), were 1.3 J/m² too high on average, and their differences hardly beat predicting none (1.15 against 1.26 J/m²). The work functions of 41 faces, nearly all of elements, were 0.31 eV off, and 0.11 eV too low on average. Works between other compounds, and the distance, are unchecked. About a fifth of the library was added after this comparison: most of its magnets, ordered alloys and semimetals, every crystal of over 24 atoms, and those with Pr, Nd or a noble gas.", "properties": {"work of separation": {"bar": "missed, with an error in a change of 1.18 J/m², against a bar of 0.45 and 1.44 for predicting no change", "least_change_taken_as_resolved": "1.45 J/m²"}, "contact potential": {"bar": "missed, with an error in a change of 0.41 eV, against a bar of 0.30 and 0.82 for predicting no change", "least_change_taken_as_resolved": "0.45 eV"}}}, "warnings": ["Nothing tests how far the two crystals would react in time, or whether this interface could be grown. Other faces, endings or oxygen contents can give very different values."], "substrate": {"formula": "Ni3Se2", "space_group": "R32", "lattice_lengths_A": [5.96, 5.96, 7.173], "face": "(10-11)", "cells_in_the_ending": 1, "outer_planes_before_relaxing": "NiSe, Ni at 1.1 Å, NiSe at 2.1 Å", "on_the_relaxed_bare_face": "each element's outermost atom lies at a depth of 0.0 Å for Se and 0.3 Å for Ni", "bare_work_function_eV": 4.63}, "film": {"formula": "Pd4S", "space_group": "P-42_1c", "lattice_lengths_A": [5.136, 5.136, 5.599], "face": "(110)", "cells_in_the_ending": 1, "outer_planes_before_relaxing": "Pd₂, Pd₂ at 0.6 Å, Pd₂ at 1.7 Å, S₂ at 2.1 Å", "on_the_relaxed_bare_face": "each element's outermost atom lies at a depth of 0.0 Å for Pd and 1.7 Å for S", "note": "The lattice lengths are the unstrained crystal's, and the bare levels the strained film's.", "bare_work_function_eV": 4.68}, "fit": "3 cells of Pd₄S(110) on 7 of Ni₃Se₂(10-11), with [1-1-1] along [11-2-3], in 122.9 Å² and 225 atoms; the film is strained by +3.2% and −2.4% in the plane and −0.2% along its normal", "values": {"work_of_separation_J_per_m2": 2.03, "shortest_distance_across_A": 2.4, "contact_potential_eV": 0.05}, "standard_errors": {}, "definitions": {"work_of_separation_J_per_m2": "The energy to part the interface into two relaxed slabs, with the film still strained.", "shortest_distance_across_A": "The shortest distance between an atom of the substrate and one of the film.", "contact_potential_eV": "The film's work function less the substrate's, on the bare faces that join."}, "search": ["the learned potential PET-MAD, with D3's dispersion, relaxed 32 placings of 2 pairs of endings, and has a work of separation of 2.19 J/m² for this one", "Ni₃Se₂ ends, before relaxing and in one cell of its face, in NiSe, Ni at 1.1 Å, NiSe at 2.1 Å", "Pd₄S ends, before relaxing and in one cell of its face, in Pd₂, Pd₂ at 0.6 Å, Pd₂ at 1.7 Å, S₂ at 2.1 Å"], "other_endings": ["in the same DFT with Pd₄S ending in Pd₂, S₂ at 0.4 Å, Pd₂ at 0.9 Å, Pd₂ at 1.9 Å, which ranks 0.78 J/m² behind: contact potential +0.44 eV and work of separation 1.24 J/m², with a bare work function of 5.08 eV for Pd₄S and S–Ni nearest across (its joined cell's furthest atom, of S, moved 0.41 Å)"], "bonding": "shortest distance across 2.40 Å (Pd–Se, the film's atom first); contacts within 1.17 times their covalent radii and 0.7 Å of both atoms' shortest: Pd–Se 11.4 per nm² at 2.40–2.99 Å, Pd–Ni 15.5 per nm² at 2.50–2.99 Å", "structure": {"cell_A": [[4.093, 8.379, 0.0], [-12.618, 4.19, 0.0], [0.0, 0.0, 40.32]], "symbols": "Se Ni Ni Ni Se Se Ni Ni Ni Se Se Ni Ni Ni Se Se Ni Ni Ni Se Se Ni Ni Ni Se Se Ni Ni Ni Se Se Ni Ni Ni Se Se Ni Ni Ni Se Se Ni Ni Ni Se Se Ni Ni Ni Se Se Ni Ni Ni Se Se Ni Ni Ni Se Se Ni Ni Ni Se Se Ni Ni Ni Se Se Ni Ni Ni Se Se Ni Ni Ni Se Se Ni Ni Ni Se Se Ni Ni Ni Se Se Ni Ni Ni Se Se Ni Ni Ni Se Se Ni Ni Ni Se Pd Pd S S Pd Pd Pd Pd Pd Pd Pd Pd S S Pd Pd Pd Pd Pd Pd Pd Pd S S Pd Pd Pd Pd Pd Pd Pd Pd S S Pd Pd Pd Pd Pd Pd Pd Pd S S Pd Pd Pd Pd Pd Pd Pd Pd S S Pd Pd Pd Pd Pd Pd Pd Pd S S Pd Pd Pd Pd Pd Pd Pd Pd S S Pd Pd Pd Pd Pd Pd Pd Pd S S Pd Pd Pd Pd Pd Pd Pd Pd S S Pd Pd Pd Pd Pd Pd Pd Pd S S Pd Pd Pd Pd Pd Pd Pd Pd S S Pd Pd Pd Pd Pd Pd", "substrate_atoms": 105, "positions_from_the_learned_potential_A": [[-7.48, 5.05, 7.42], [-4.23, 7.13, 7.73], [-5.38, 5.08, 8.57], [-7.5, 8.35, 9.66], [-5.44, 7.19, 9.69], [-7.41, 5.23, 11.71], [-4.33, 7.29, 11.74], [-5.34, 5.18, 12.78], [-7.48, 8.33, 13.83], [-5.4, 7.25, 13.87], [-7.36, 5.24, 15.93], [-4.31, 7.31, 15.92], [-5.27, 5.24, 17.05], [-7.34, 4.11, 17.97], [-5.35, 7.35, 18.08], [-7.52, 9.24, 7.42], [-8.37, 2.94, 7.73], [-5.42, 9.27, 8.57], [-11.64, 4.16, 9.66], [-5.49, 11.38, 9.69], [-7.46, 9.42, 11.71], [-8.47, 3.1, 11.74], [-5.38, 9.37, 12.78], [-11.61, 4.15, 13.81], [-5.45, 11.45, 13.87], [-7.44, 9.4, 15.91], [-8.46, 3.13, 15.93], [-5.37, 9.42, 16.98], [-7.44, 8.4, 18.13], [-5.47, 11.45, 18.09], [-3.29, 5.05, 7.42], [-0.04, 7.13, 7.73], [-1.19, 5.08, 8.57], [-3.31, 8.35, 9.66], [-1.25, 7.19, 9.69], [-3.22, 5.23, 11.71], [-0.14, 7.29, 11.74], [-1.15, 5.18, 12.78], [-3.3, 8.34, 13.82], [-1.24, 7.25, 13.83], [-3.18, 5.24, 15.9], [-0.16, 7.24, 15.84], [-1.12, 5.2, 17.03], [-3.18, 4.16, 18.03], [-1.3, 7.31, 18.03], [-3.33, 9.24, 7.42], [-4.18, 2.94, 7.73], [-1.23, 9.27, 8.57], [-7.45, 4.16, 9.66], [-5.4, 3.0, 9.69], [-3.27, 9.42, 11.71], [-4.28, 3.1, 11.74], [-1.19, 9.37, 12.78], [-7.43, 4.15, 13.83], [-5.35, 3.07, 13.86], [-3.26, 9.46, 15.88], [-4.21, 3.12, 15.9], [-1.14, 9.37, 16.9], [-3.27, 8.44, 17.99], [-5.26, 3.03, 17.97], [-11.67, 5.05, 7.42], [-8.42, 7.13, 7.73], [-9.57, 5.08, 8.57], [0.93, 4.16, 9.66], [-9.63, 7.19, 9.69], [-11.6, 5.23, 11.71], [-8.52, 7.29, 11.74], [-9.53, 5.18, 12.78], [0.95, 4.14, 13.84], [-9.58, 7.26, 13.88], [-11.54, 5.29, 15.86], [-8.48, 7.31, 15.97], [-9.45, 5.22, 17.04], [-11.55, 4.21, 17.9], [-9.52, 7.29, 18.13], [0.9, 5.05, 7.42], [-8.47, 11.32, 7.73], [-9.61, 9.27, 8.57], [0.88, 8.35, 9.66], [2.93, 7.19, 9.69], [0.97, 5.23, 11.71], [-8.57, 11.48, 11.74], [-9.57, 9.37, 12.78], [0.9, 8.32, 13.8], [2.98, 7.25, 13.85], [0.99, 5.21, 15.94], [-8.51, 11.49, 15.86], [-9.55, 9.38, 17.05], [1.01, 4.09, 18.16], [3.14, 7.28, 17.97], [0.86, 9.24, 7.42], [0.01, 2.94, 7.73], [-1.14, 0.89, 8.57], [-3.26, 4.16, 9.66], [-1.21, 3.0, 9.69], [0.92, 9.42, 11.71], [-0.09, 3.1, 11.74], [-1.1, 0.99, 12.78], [-3.23, 4.15, 13.82], [-1.15, 3.07, 13.88], [0.96, 9.39, 15.86], [-0.07, 3.13, 15.98], [-1.06, 1.01, 16.97], [0.93, 8.1, 17.8], [-1.12, 3.04, 18.13], [-1.47, 2.82, 32.85], [-11.19, 7.03, 32.9], [-3.61, 3.74, 32.57], [-0.07, 0.98, 32.57], [3.4, 7.13, 32.26], [-10.59, 4.16, 32.27], [0.1, 4.37, 31.08], [-2.16, 0.89, 31.04], [0.61, 1.59, 30.45], [-2.67, 3.67, 30.45], [3.42, 7.7, 29.36], [-10.41, 3.64, 29.42], [1.19, 8.63, 28.96], [-0.87, 4.42, 28.96], [-1.33, 2.22, 28.51], [1.35, 3.52, 28.58], [-11.77, 5.01, 27.46], [2.66, 5.82, 27.45], [-7.18, 10.71, 26.87], [2.15, 8.5, 26.85], [-1.44, 2.82, 25.75], [-11.17, 7.11, 25.8], [-3.65, 3.74, 25.35], [-0.13, 0.95, 25.35], [-9.12, 11.3, 24.9], [-10.53, 4.21, 24.95], [0.14, 4.37, 23.83], [-2.15, 0.85, 23.9], [0.82, 1.69, 23.27], [-2.7, 3.59, 23.28], [3.53, 7.73, 22.03], [-10.21, 3.74, 22.08], [1.29, 8.74, 21.73], [-0.89, 4.45, 21.78], [-1.17, 2.18, 21.6], [1.24, 3.74, 21.16], [-11.64, 5.26, 20.21], [2.0, 6.03, 19.7], [-7.67, 10.79, 19.7], [-1.69, 0.59, 19.62], [-8.52, 8.4, 32.85], [-5.62, 8.42, 32.9], [1.96, 5.13, 32.57], [-7.12, 6.56, 32.57], [-7.74, 4.34, 32.26], [-5.02, 5.56, 32.27], [-6.95, 9.96, 31.08], [-9.21, 6.48, 31.04], [-6.44, 7.18, 30.45], [-9.72, 9.25, 30.45], [-7.72, 4.9, 29.36], [-4.84, 5.03, 29.42], [-9.96, 5.83, 28.96], [-7.91, 10.01, 28.96], [-8.38, 7.81, 28.51], [-5.69, 9.1, 28.58], [-6.2, 6.41, 27.46], [-8.49, 3.03, 27.45], [-5.7, 3.72, 26.87], [-8.99, 5.71, 26.85], [-8.48, 8.4, 25.75], [-5.6, 8.51, 25.8], [1.92, 5.14, 25.35], [-7.18, 6.54, 25.35], [-7.64, 4.32, 24.9], [-4.96, 5.61, 24.95], [-6.89, 10.02, 23.86], [-9.09, 6.47, 23.78], [-6.47, 7.34, 23.2], [-9.66, 9.12, 23.19], [-7.46, 4.87, 22.17], [-4.61, 5.3, 22.3], [-10.01, 6.01, 21.7], [-7.96, 9.96, 21.85], [-8.73, 8.25, 20.51], [-5.79, 9.38, 21.26], [-6.42, 6.82, 20.33], [-8.21, 2.84, 20.11], [-5.62, 4.26, 20.02], [-8.77, 5.51, 19.75], [-2.95, 9.8, 32.85], [-4.15, 1.44, 32.9], [-5.09, 10.72, 32.57], [-1.55, 7.96, 32.57], [-2.17, 5.74, 32.26], [0.55, 6.96, 32.27], [-5.47, 2.98, 31.08], [-3.64, 7.88, 31.04], [-0.86, 8.58, 30.45], [-4.15, 10.65, 30.45], [-2.15, 6.3, 29.36], [0.73, 6.43, 29.42], [-4.39, 7.23, 28.96], [-6.44, 3.03, 28.96], [-2.81, 9.2, 28.51], [-4.22, 2.12, 28.58], [-0.63, 7.81, 27.46], [-2.91, 4.42, 27.45], [-0.13, 5.12, 26.87], [-3.42, 7.11, 26.85], [-2.91, 9.8, 25.75], [-4.12, 1.53, 25.8], [-5.12, 10.73, 25.35], [-1.6, 7.93, 25.35], [-2.07, 5.71, 24.9], [0.61, 7.0, 24.95], [-5.46, 3.05, 23.78], [-3.64, 7.85, 23.78], [-0.89, 8.68, 23.3], [-4.09, 10.54, 23.21], [-1.96, 6.41, 22.09], [0.91, 6.51, 22.21], [-4.55, 7.47, 21.68], [-6.54, 2.82, 21.69], [-2.83, 8.91, 21.09], [-4.38, 2.05, 21.36], [-0.3, 8.01, 20.16], [-2.88, 4.03, 20.52], [-0.69, 5.38, 19.66], [-3.55, 6.48, 19.69]], "relaxed_positions_A": [[-7.48, 5.05, 7.42], [-4.23, 7.13, 7.73], [-5.38, 5.08, 8.57], [-7.5, 8.35, 9.66], [-5.44, 7.19, 9.69], [-7.41, 5.23, 11.71], [-4.33, 7.29, 11.74], [-5.34, 5.18, 12.78], [-7.48, 8.34, 13.82], [-5.4, 7.26, 13.87], [-7.36, 5.25, 15.93], [-4.3, 7.33, 15.93], [-5.27, 5.24, 17.09], [-7.33, 4.11, 17.98], [-5.36, 7.36, 18.09], [-7.52, 9.24, 7.42], [-8.37, 2.94, 7.73], [-5.42, 9.27, 8.57], [-11.64, 4.16, 9.66], [-5.49, 11.38, 9.69], [-7.46, 9.42, 11.71], [-8.47, 3.1, 11.74], [-5.38, 9.37, 12.78], [-11.61, 4.17, 13.81], [-5.45, 11.46, 13.87], [-7.43, 9.42, 15.91], [-8.45, 3.14, 15.94], [-5.37, 9.42, 17.0], [-7.45, 8.42, 18.13], [-5.47, 11.46, 18.08], [-3.29, 5.05, 7.42], [-0.04, 7.13, 7.73], [-1.19, 5.08, 8.57], [-3.31, 8.35, 9.66], [-1.25, 7.19, 9.69], [-3.22, 5.23, 11.71], [-0.14, 7.29, 11.74], [-1.15, 5.18, 12.78], [-3.3, 8.34, 13.81], [-1.23, 7.26, 13.84], [-3.18, 5.25, 15.9], [-0.13, 7.28, 15.86], [-1.11, 5.22, 17.03], [-3.19, 4.2, 18.02], [-1.25, 7.34, 18.02], [-3.33, 9.24, 7.42], [-4.18, 2.94, 7.73], [-1.23, 9.27, 8.57], [-7.45, 4.16, 9.66], [-5.4, 3.0, 9.69], [-3.27, 9.42, 11.71], [-4.28, 3.1, 11.74], [-1.19, 9.37, 12.78], [-7.43, 4.16, 13.83], [-5.34, 3.08, 13.86], [-3.27, 9.47, 15.88], [-4.21, 3.15, 15.9], [-1.16, 9.39, 16.88], [-3.26, 8.43, 17.98], [-5.23, 3.04, 17.98], [-11.67, 5.05, 7.42], [-8.42, 7.13, 7.73], [-9.57, 5.08, 8.57], [0.93, 4.16, 9.66], [-9.63, 7.19, 9.69], [-11.6, 5.23, 11.71], [-8.52, 7.29, 11.74], [-9.53, 5.18, 12.78], [0.95, 4.15, 13.83], [-9.57, 7.27, 13.88], [-11.54, 5.3, 15.88], [-8.47, 7.32, 15.97], [-9.45, 5.22, 17.05], [-11.55, 4.21, 17.89], [-9.52, 7.3, 18.13], [0.9, 5.05, 7.42], [-8.47, 11.32, 7.73], [-9.61, 9.27, 8.57], [0.88, 8.35, 9.66], [2.93, 7.19, 9.69], [0.97, 5.23, 11.71], [-8.57, 11.48, 11.74], [-9.57, 9.37, 12.78], [0.9, 8.33, 13.8], [2.98, 7.26, 13.85], [1.0, 5.23, 15.93], [-8.5, 11.51, 15.85], [-9.53, 9.38, 17.02], [1.01, 4.1, 18.11], [3.14, 7.28, 17.96], [0.86, 9.24, 7.42], [0.01, 2.94, 7.73], [-1.14, 0.89, 8.57], [-3.26, 4.16, 9.66], [-1.21, 3.0, 9.69], [0.92, 9.42, 11.71], [-0.09, 3.1, 11.74], [-1.1, 0.99, 12.78], [-3.23, 4.16, 13.81], [-1.15, 3.08, 13.88], [0.97, 9.42, 15.85], [-0.07, 3.15, 15.98], [-1.07, 1.03, 16.99], [0.9, 8.24, 17.86], [-1.11, 3.09, 18.13], [-1.43, 2.84, 32.85], [-11.15, 7.05, 32.9], [-3.57, 3.76, 32.58], [-0.03, 1.0, 32.58], [3.44, 7.16, 32.26], [-10.55, 4.19, 32.28], [0.14, 4.4, 31.08], [-2.12, 0.92, 31.05], [0.65, 1.62, 30.46], [-2.63, 3.69, 30.46], [3.46, 7.72, 29.37], [-10.37, 3.66, 29.42], [1.22, 8.65, 28.96], [-0.83, 4.45, 28.97], [-1.29, 2.24, 28.51], [1.39, 3.54, 28.59], [-11.73, 5.04, 27.47], [2.69, 5.84, 27.46], [-7.14, 10.73, 26.87], [2.19, 8.53, 26.86], [-1.4, 2.84, 25.75], [-11.13, 7.14, 25.8], [-3.61, 3.77, 25.35], [-0.09, 0.97, 25.35], [-9.08, 11.32, 24.9], [-10.49, 4.23, 24.96], [0.17, 4.38, 23.87], [-2.13, 0.91, 23.91], [0.82, 1.72, 23.26], [-2.67, 3.63, 23.28], [3.58, 7.76, 22.14], [-10.19, 3.76, 22.1], [1.28, 8.76, 21.78], [-0.86, 4.46, 21.82], [-1.2, 2.2, 21.58], [1.26, 3.74, 21.22], [-11.64, 5.27, 20.24], [2.02, 6.0, 19.7], [-7.6, 10.79, 19.7], [-1.61, 0.44, 19.72], [-8.48, 8.43, 32.85], [-5.58, 8.45, 32.9], [2.0, 5.16, 32.58], [-7.08, 6.59, 32.58], [-7.7, 4.36, 32.26], [-4.98, 5.58, 32.28], [-6.91, 9.98, 31.08], [-9.17, 6.5, 31.05], [-6.4, 7.2, 30.46], [-9.68, 9.28, 30.46], [-7.68, 4.93, 29.37], [-4.8, 5.06, 29.42], [-9.92, 5.86, 28.96], [-7.88, 10.03, 28.97], [-8.34, 7.83, 28.51], [-5.65, 9.13, 28.59], [-6.16, 6.43, 27.47], [-8.45, 3.05, 27.46], [-5.66, 3.75, 26.87], [-8.95, 5.73, 26.86], [-8.45, 8.43, 25.75], [-5.56, 8.53, 25.8], [1.96, 5.16, 25.35], [-7.14, 6.56, 25.35], [-7.6, 4.34, 24.9], [-4.92, 5.63, 24.96], [-6.89, 9.99, 23.88], [-9.08, 6.5, 23.79], [-6.43, 7.32, 23.22], [-9.63, 9.14, 23.18], [-7.49, 4.88, 22.16], [-4.64, 5.26, 22.3], [-9.97, 6.06, 21.71], [-7.94, 9.99, 21.84], [-8.73, 8.26, 20.54], [-5.78, 9.35, 21.3], [-6.44, 6.83, 20.33], [-8.22, 2.86, 20.1], [-5.63, 4.26, 20.0], [-8.8, 5.52, 19.73], [-2.91, 9.82, 32.85], [-4.11, 1.46, 32.9], [-5.05, 10.74, 32.58], [-1.51, 7.98, 32.58], [-2.13, 5.76, 32.26], [0.59, 6.98, 32.28], [-5.44, 3.0, 31.08], [-3.6, 7.9, 31.05], [-0.83, 8.6, 30.46], [-4.11, 10.67, 30.46], [-2.11, 6.32, 29.37], [0.77, 6.45, 29.42], [-4.35, 7.25, 28.96], [-6.4, 3.05, 28.97], [-2.77, 9.23, 28.51], [-4.18, 2.14, 28.59], [-0.59, 7.83, 27.47], [-2.88, 4.44, 27.46], [-0.09, 5.14, 26.87], [-3.38, 7.13, 26.86], [-2.87, 9.82, 25.75], [-4.08, 1.55, 25.8], [-5.08, 10.75, 25.35], [-1.57, 7.96, 25.35], [-2.03, 5.74, 24.9], [0.65, 7.03, 24.96], [-5.44, 3.01, 23.8], [-3.62, 7.89, 23.81], [-0.85, 8.66, 23.27], [-4.1, 10.54, 23.2], [-1.98, 6.4, 22.07], [0.93, 6.52, 22.22], [-4.52, 7.44, 21.71], [-6.53, 2.83, 21.69], [-2.84, 8.92, 21.09], [-4.37, 2.07, 21.33], [-0.3, 7.98, 20.2], [-2.87, 4.04, 20.5], [-0.68, 5.37, 19.68], [-3.61, 6.46, 19.65]], "largest_force_eV_per_A": 0.058}, "run_times": ["structure search with the learned potential PET-MAD and D3 (225 atoms): 327 s on 16 vCPUs (AMD EPYC).", "r²SCAN+rVV10 relaxation of a slab in our DFT code, 5 runs (105 to 225 atoms): 160 to 1,784 s each on 16 vCPUs (AMD EPYC, Intel Xeon).", "r²SCAN+rVV10 single point of a slab in our DFT code, 2 runs (225 atoms): 452 to 503 s each on 60 vCPUs (AMD EPYC).", "r²SCAN+rVV10 single point of a slab in our DFT code, 3 runs (105 to 120 atoms): 240 to 344 s each on 16 vCPUs (AMD EPYC)."]}